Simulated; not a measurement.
{"formula": "La3Mg3Ga8", "space_group": "Immm", "property": "relaxed structure and formation energy", "method": {"name": "r²SCAN", "program": "dft", "known_error": "On alloys and other crystals with few anions or none in our tests, it missed measured formation enthalpies by 0.05 eV per atom and volumes by 1.5% on average. Its competing phases and elements may have used any of our builds. Put on one zero, their energies agreed within 0.13 meV per atom in nine of ten, but about one magnetic run in fifty ended in another state."}, "notes": ["A learned potential took the relaxation's first steps, and DFT finished it. No distortion of lower symmetry was looked for, except any that an order of spins or orbitals brings, so the crystal may be unstable against one.", "The hull is built from a list of measured and predicted phases of these elements, in the same method. Most of those were relaxed by a learned potential and then loosely by DFT, which in a few left the potential's cell as it was.", "The states at the Fermi level are averaged over about 0.1 eV.", "A label such as La1 counts that element's sites, in the structure's order.", "The formation energy is relative to double hcp La, hcp Mg and α-Ga.", "Our list of phases has no other structure of this formula, so none was compared."], "structure": {"cell": {"a": 4.399, "b": 9.79, "c": 13.929}, "sites": [["La", "2a", 0, 0, 0], ["La", "4i", 0, 0, 0.2991], ["Mg", "2d", 0.5, 0, 0.5], ["Mg", "4h", 0, 0.2114, 0.5], ["Ga", "8l", 0, 0.2768, 0.1439], ["Ga", "8l", 0, 0.3667, 0.3371]], "relaxed_in": "r²SCAN", "before_relaxation": {"source": "a calculated one from the Alexandria database", "space_group": "Immm", "cell": {"a": 4.439, "b": 9.831, "c": 13.942}, "sites": [["La", "2a", 0, 0, 0], ["La", "4i", 0, 0, 0.2996], ["Mg", "2d", 0.5, 0, 0.5], ["Mg", "4h", 0, 0.2107, 0.5], ["Ga", "8l", 0, 0.2774, 0.1436], ["Ga", "8l", 0, 0.367, 0.3368]]}}, "values": {"formation_energy_eV_per_atom": -0.564, "energy_above_hull_meV_per_atom": 24, "cohesive_energy_eV_per_atom": 3.4, "band_gap_eV": 0.0, "states_at_fermi_level_per_eV_per_atom": 0.38, "unenhanced_sommerfeld_coefficient_mJ_per_K2_per_mol_of_atoms": 0.89, "density_g_per_cm3": 5.8, "volume_Å3_per_atom": 21.42, "magnetic_order": "none", "dimensions_of_bonding": 3, "is_polar": false, "nearest_neighbours_Å": {"Ga–Ga": 2.61, "Mg–Ga": 2.73, "La–Ga": 3.18}, "neighbours": {"La1": "12 Ga (4 at 3.37 and 8 at 3.42 Å) and 4 Mg at 3.58 Å", "La2": "12 Ga at 3.18 to 3.63 Å and 4 Mg (2 at 3.48 and 2 at 3.56 Å)", "Mg1": "4 Ga at 2.97 Å, 4 Mg at 3.02 Å and 4 La at 3.56 Å [cuboctahedron]", "Mg2": "6 Ga (2 at 2.73 and 4 at 2.98 Å), 2 Mg at 3.02 Å and 4 La (2 at 3.48 and 2 at 3.58 Å)", "Ga1": "3 Ga (2 at 2.62 and 1 at 2.83 Å), 3 Mg (1 at 2.97 and 2 at 2.98 Å) and 4 La (2 at 3.20, 1 at 3.37 and 1 at 3.47 Å)", "Ga2": "4 Ga (1 at 2.61, 2 at 2.62 and 1 at 2.83 Å), 1 Mg at 2.73 Å and 5 La (2 at 3.18, 2 at 3.42 and 1 at 3.63 Å)"}, "lowest_mixture_of_other_formulas": [{"formula": "La3Ga8", "space_group": "Immm", "share_of_atoms": 0.55, "formation_energy_eV_per_atom": -0.727, "structure_is_from": "Alexandria"}, {"formula": "LaMg2Ga2", "space_group": "I4/mmm", "share_of_atoms": 0.321, "formation_energy_eV_per_atom": -0.523, "structure_is_from": "OQMD"}, {"formula": "Mg2Ga", "space_group": "P-62c", "share_of_atoms": 0.129, "formation_energy_eV_per_atom": -0.154, "structure_is_from": "the Materials Project"}], "energy_above_that_mixture_meV_per_atom": 24}, "notes_on_the_results": {"notes": ["The relaxed crystal is itself among the listed phases, one from Alexandria.", "No moments survive from a start with parallel spins."]}, "run_times": {"relaxation_and_ground_state": ["The learned potential PET-MAD, first guess at the structure, which DFT may not use (14 atoms): 16 s on 4 vCPUs (AMD EPYC).", "r²SCAN single point, 2 runs (14 atoms): 14 s (135 k-points, light settings) and 24 s (40 k-points, spin-polarised) on 4 vCPUs (AMD EPYC).", "r²SCAN single point, 2 runs (14 atoms): 10 s (135 k-points, spin-polarised, light settings) and 12 s (288 k-points) on 16 vCPUs (AMD EPYC).", "r²SCAN relaxation, 2 runs (14 atoms, 5 steps): 15 s (135 k-points) and 21 s (288 k-points) on 16 vCPUs (AMD EPYC).", "r²SCAN single point with band energies (14 atoms, 144 k-points, bands at 148 k-points): 20 s on 16 vCPUs (AMD EPYC).", "Together these used 24 vCPU-minutes."]}}